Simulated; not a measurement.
{"formula": "K4La3ScS8", "space_group": "R-3m", "property": "effective masses", "method": {"name": "r²SCAN+rVV10 without spin–orbit coupling or phonons, as the bare bands' conductivity masses, averaged over each edge's carriers at 300 K", "program": "The DFT code and BoltzTraP2 26.3.1", "known_error": "In our tests against HSE06 with spin–orbit coupling, r²SCAN's mean masses were 8% off for the electrons of 12 semiconductors and 13% off for the holes of nine, which were mostly too light."}, "notes": ["A carrier's mass is the harmonic mean over directions.", "The distance to the next band is the least at one k-point, among the states within 0.1 eV of the edge.", "Spin–orbit coupling splits a degenerate valence top, and can make the holes' density-of-states mass lighter.", "The calculated cell is nearly 4 copies of a smaller one. That folds the bands, so the next band can be the same one, brought from another wavevector.", "The remaining notes are on the crystal's structure and ground state.", "The gap in r²SCAN+rVV10 is typically 20 to 30% too narrow, by our tests."], "values": {"electron_mass_mₑ": 0.77, "electron_masses_by_direction_mₑ": {"in the ab plane": 0.66, "along c": 1.2}, "electron_density_of_states_mass_mₑ": 0.75, "effective_density_of_conduction_states_at_300_K_per_cm3": 1.6e+19, "distance_to_the_next_conduction_band_eV": 0.15, "hole_mass_mₑ": 1.2, "hole_masses_by_direction_mₑ": {"in the ab plane": 0.93, "along c": 3.9}, "hole_density_of_states_mass_mₑ": 2.2, "effective_density_of_valence_states_at_300_K_per_cm3": 8.3e+19, "distance_to_the_next_valence_band_eV": 0.0}, "structure": {"cell": {"a": 8.326, "c": 21.782}, "sites": [["K", "3a", 0, 0, 0], ["K", "9e", 0.5, 0, 0], ["La", "9d", 0.5, 0, 0.5], ["Sc", "3b", 0, 0, 0.5], ["S", "6c", 0, 0, 0.2386], ["S", "18h", 0.1557, 0.8443, 0.5679]], "relaxed_in": "r²SCAN+rVV10", "starting_structure": "a calculated one from the Alexandria database"}, "ground_state": {"method": "r²SCAN+rVV10", "program": "dft", "energy_above_hull_meV_per_atom": 32, "magnetic_order": "none"}, "notes_on_the_results": {"notes": ["Two bands meet at the valence top, to within 5 meV."]}, "run_times": {"this_property": ["r²SCAN+rVV10 single point with band energies, 6 runs (16 atoms, 3×3×3 k-mesh): from 8 s (bands at 19 k-points) to 40 s (bands at 320 k-points) on 16 vCPUs (Intel Xeon), summing to 2.2 min.", "BoltzTraP2, band interpolation and Boltzmann transport (16 atoms, 9 bands, 361 irreducible k-points): 12 s on 4 vCPUs (AMD EPYC).", "Together these used 36 vCPU-minutes."]}}